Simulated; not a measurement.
{"formula": "Ta4Ir2N", "space_group": "Fd-3m", "property": "electric field gradients and quadrupole couplings", "method": {"name": "r²SCAN", "program": "dft", "known_error": "These runs use's own PAW data, which differ from the ground state's."}, "notes": ["The gradients are for atoms at rest. Vzz is the tensor's principal value of largest size. A coupling is the size of eQVzz/h, for the isotope's tabulated quadrupole moment Q (Stone, IAEA, INDC(NDS)-0833, 2021). A site's number counts its element's sites in the structure's order.", "Spin–orbit coupling is left out, which can move the gradients at and beside Ta and Ir. In our tests it moved some heavy elements' by next to nothing, and Bi's in Bi₂Se₃ by over half."], "caution": "Some of these results are doubtful; see the notes after them.", "values": {"sites": {"Ta1": {"Vzz_1e21_V_per_m2": -15.0, "asymmetry": 0.0, "isotope": "181Ta", "quadrupole_coupling_size_MHz": 1153, "highest_NQR_line_MHz": 247}, "Ta2": {"Vzz_1e21_V_per_m2": -21.8, "asymmetry": 0.3, "isotope": "181Ta", "quadrupole_coupling_size_MHz": 1670, "highest_NQR_line_MHz": 355}, "Ir": {"Vzz_1e21_V_per_m2": 11.7, "asymmetry": 0.0, "Vzz_axis": "along ⟨111⟩", "isotope": "191Ir", "quadrupole_coupling_size_MHz": 230, "highest_NQR_line_MHz": 115}, "N": {"Vzz_1e21_V_per_m2": 0.62, "asymmetry": 0.0, "isotope": "14N", "quadrupole_coupling_size_MHz": 0.307, "highest_NQR_line_MHz": 0.23}}}, "structure": {"origin_choice": 2, "cell": {"a": 11.889}, "sites": [["Ta", "16c", 0, 0, 0], ["Ta", "48f", 0.4396, 0.125, 0.125], ["Ir", "32e", 0.2159, 0.2159, 0.2159], ["N", "16d", 0.5, 0.5, 0.5]], "relaxed_in": "r²SCAN", "starting_structure": "a guess, made by putting other elements into another crystal's structure, and relaxing or resizing it with learned potentials"}, "ground_state": {"method": "r²SCAN", "program": "dft", "energy_above_hull_meV_per_atom": 35, "magnetic_order": "none"}, "notes_on_the_results": {"notes": ["Among the atoms of Ir, Vzz lies along 4 different directions.", "By Löwdin's projections in the DFT code, Ir's d orbitals hold 7.88 electrons, and dxy + dx²−y² − (dxz + dyz)/2 − dz² is +0.01, with z along the axis of Vzz. These counts move charge from anions to cations, so they compare only between sites with like neighbours, and to about 0.03 electron. A positive imbalance makes Vzz more positive, but uneven p orbitals, which aren't counted, often outweigh it.", "The gradient at Ir is less sure than the known error says.", "At Ta1, Ta2 and N, a coarser mesh of k-points may change the gradient by up to a quarter, or by 0.04 × 10²¹ V/m² where it is small."]}, "run_times": {"this_property": ["r²SCAN single point with electric field gradients (28 atoms, 6×6×6 k-mesh): 99 s on 4 vCPUs (Intel Xeon).", "r²SCAN single point with electric field gradients on a coarser k-mesh as a check (28 atoms, 5×5×5 k-mesh): 2.0 min on 4 vCPUs (Intel Xeon).", "r²SCAN single point (28 atoms, 6×6×6 k-mesh): 21 s on 16 vCPUs (Intel Xeon).", "Together these used 20 vCPU-minutes."]}}